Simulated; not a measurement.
{"formula": "ZnSe", "crystal": "ZnSe", "space_group": "F-43m", "property": "how much a point defect lowers the lattice thermal conductivity", "of": {"defect": "a vacancy on Zn's site", "site": "4a (0, 0, 0)", "charge": -2, "unpaired_electrons": 0, "masses_amu": {"Zn": 65.4}, "1e20_per_cm3_as_percent_of_the_atoms": 0.23}, "series": ["Defects on Zn's site in ZnSe, at a charge of −2, as scatterers of heat", "A vacancy on Zn's site in ZnSe, at each charge, as a scatterer of heat", "A vacancy on Zn's site in different crystals, at a charge of −2, as a scatterer of heat"], "method": {"programs": "VASP 6.6.1 for the forces, phono3py 4.13 for three-phonon scattering and the Boltzmann equation, FourPhonon 1.3 for four-phonon scattering, and our own scripts for the sum over the three lowest branches, isotope scattering (by Tamura's formula), relaxations, force constants and T-matrix", "steps": ["The defect was relaxed in r²SCAN from only 3 starting structures, which ended within 0.01 eV of each other, and the lowest was kept, so a lower structure may have been missed. Its charge and spin were chosen to give a closed shell, and we haven't checked that this charge is the stable one at any Fermi level.", "It was relaxed in r²SCAN in supercells of 64 and 216 sites, and from r²SCAN's structure in HSE06 and in PBEsol in 64, each at that method's own lattice constants, in a uniform background charge. Since one k-point can distort a defect in the small supercell, r²SCAN relaxed it there with 4 symmetric ones, and the force that one alone then leaves was taken out of the other two methods' relaxations. Its distances and stretching constants are given for the large supercell in r²SCAN, and for the small one in the other two.", "In each of those, force constants were calculated for the first neighbours of the vacant site, and for any far-moved or spin-bearing atoms and their neighbours, by moves of ±0.02 Å, with symmetry used for equivalent atoms. In r²SCAN's small supercell that was done for the nearest 16 atoms, out to about the second neighbours, and every method takes the outer ones' part from there. HSE06 and PBEsol take the change from the small supercell to the large one from r²SCAN. Further out, to about 11 Å, the change in the force constants comes from the defect's strain and the pure crystal's third-order constants.", "Each phonon's rate of scattering is the T-matrix's, which holds to all orders for one defect in an endless crystal (after Mingo and others, 2010). It's averaged over the defect's orientations, multiplied by the concentration, and added to the phonon's other rates. A rate that is given for a frequency is a weighted mean over the phonons within about 12% of it, each scaled to it as the fourth power (or within about 20% and as the square, for the pure crystal's). So near a sharp resonance it can be far from the rate at that very frequency. Mass and bonds interfere, so their separate parts don't add up to the whole. A resonance here is a frequency at which one scattering channel's phase shift rises through an odd multiple of π/2, where that channel scatters as strongly as it can. It may be sharp or very broad, and is counted only if the shift goes on by at least 0.1π before it falls back. The shifts are found with the crystal's spectrum smoothed over about 0.2% of its highest frequency, so a resonance that needs a sharper feature of that spectrum, such as a flat band's edge, isn't counted. In 200 tests on coarser grids of frequencies and wavevectors, 96% gave the same result within 3%. In the others the lowest resonance moved by up to 60%, or was found on only one grid.", "The pure crystal was relaxed in each method, at 0 K and with no thermal expansion. HSE06's was relaxed in r²SCAN with the hybrid's change in the forces and stress added, as found in a supercell of 64 atoms.", "Its harmonic force constants come from moving each atom by ±0.02 Å, in r²SCAN in a supercell of 216 atoms. HSE06's and PBEsol's are those, plus the method's own difference from r²SCAN in 64 atoms. Each supercell has one k-point, away from Γ, and a cutoff of 420 eV. The dipoles' long-range part has VASP's Born charges in PBEsol, and the electronic permittivity in r²SCAN from our DFT code. It's multiplied by 1.04 in HSE06 and 0.86 in PBEsol, as fitted to their distant force constants.", "Its third- and fourth-order constants were fitted to the forces in small, randomly shaken supercells, in r²SCAN and in PBEsol. HSE06 has no fit of its own. It takes r²SCAN's, with the third order multiplied by 0.97, the ratio of the two methods' cubic forces in one shaken supercell.", "The conductivity is the lattice's alone, with three-phonon, four-phonon and natural isotope scattering, and is a mean over directions unless one is named. Relaxation times were summed over a mesh of 29,791 wavevectors, except in the three lowest branches, which our own script summed over 6,000 distinct ones that crowd towards Γ. There the three- and four-phonon rates are interpolated, with the three-phonon ones near Γ calculated on meshes two and four times as fine. For longer waves than were calculated, both are taken to fall as the square of the frequency. What the full solution of the Boltzmann equation adds to the relaxation times' result was taken from a mesh of 9,261 wavevectors, and the tunnelling between branches was added."], "known_error": "This method missed our pass mark against measurements at 300 K. For 11 impurities that give few free carriers, r²SCAN's added thermal resistivity is typically off by a factor of 1.6, either way, where the mark was 1.5. The worst three are off by 2.5 to 3, and the conductivity itself typically by 22%. Of 21 pairs of their samples that differ clearly, 15 are in the right order. A twelfth impurity gave no result. It's much worse for dopants that give free carriers. For five in Si, 3C-SiC and GaN, the measured added resistivity is typically four times r²SCAN's, and can be far more, probably because the carriers' own scattering is left out. So these values aren't those of a crystal with that many free carriers. The change in the force constants is cut off beyond the nearest atoms, in every method alike. Against r²SCAN's own forces for a frozen sound wave, on ten dopants, that put the bonds' part of the scattering off by about 10% in the middle of the acoustic band, and by a typical factor of 1.5 (2.7 at worst) at the lowest frequencies tested, either way. Against published calculations of 12 defects, r²SCAN's added resistivity is within 40% for nine. For three shallow dopants it's about two to four times smaller than theirs, which we haven't explained."}, "results": {"r²SCAN": {"mean_conductivity_at_300_K_without_free_carriers_W_per_m_K": {"pure": 18.6, "1e17 per cm³": 18.6, "1e18 per cm³": 18.4, "1e19 per cm³": 17.1, "1e20 per cm³": 11.8, "1e21 per cm³": 5.21}, "defects_per_cm3_that_lower_it_by": {"a tenth": 1.3e+19, "half": 2.1e+20}, "with_1e20_defects_per_cm3": {"fall_at_300_K_percent": 37, "added_thermal_resistivity_at_300_K_m_K_per_kW": 31, "other_conductivities_W_per_m_K": {"at 200 K": {"pure": 30.1, "with_defects": 16.5}, "at 400 K": {"pure": 13.2, "with_defects": 9.16}, "at 600 K": {"pure": 8.05, "with_defects": 6.26}, "with boundaries that limit free paths to 20 nm, at 300 K": {"pure": 4.23, "with_defects": 3.18}, "with boundaries that limit free paths to 100 nm, at 300 K": {"pure": 8.59, "with_defects": 5.45}, "with boundaries that limit free paths to 1000 nm, at 300 K": {"pure": 14.4, "with_defects": 8.54}}, "below_which_half_of_the_heat_is_carried_by_relaxation_times_at_300_K": {"frequency_THz": {"pure": 1.4}, "free_path_nm": {"pure": 110}}, "mean_scattering_rates_of_phonons_at_300_K_per_ns": {"0.5 THz": {"by_the_defects": 0.17, "in_the_pure_crystal": 4.4}, "1 THz": {"by_the_defects": 3.5, "in_the_pure_crystal": 9.2}, "1.5 THz": {"by_the_defects": 22, "in_the_pure_crystal": 32}, "2 THz": {"by_the_defects": 47, "in_the_pure_crystal": 72}}}, "lowest_resonance": {"frequency_THz": 3.0}, "the_neighbours_of_the_empty_site": [{"to": "4 Se", "distance_Å": 2.31}], "Zn's_neighbours_in_the_pure_crystal": [{"to": "4 Se", "distance_Å": 2.45, "stretching_constant_eV_per_Å2": 3.9}]}, "HSE06": {"mean_conductivity_at_300_K_without_free_carriers_W_per_m_K": {"pure": 17.9, "1e17 per cm³": 17.9, "1e18 per cm³": 17.7, "1e19 per cm³": 16.2, "1e20 per cm³": 10.8, "1e21 per cm³": 4.65}, "defects_per_cm3_that_lower_it_by": {"a tenth": 1.1e+19, "half": 1.8e+20}, "with_1e20_defects_per_cm3": {"fall_at_300_K_percent": 39, "added_thermal_resistivity_at_300_K_m_K_per_kW": 36, "other_conductivities_W_per_m_K": {"at 200 K": {"pure": 29.0, "with_defects": 15.0}, "at 400 K": {"pure": 12.7, "with_defects": 8.51}, "at 600 K": {"pure": 7.69, "with_defects": 5.82}, "with boundaries that limit free paths to 20 nm, at 300 K": {"pure": 4.2, "with_defects": 3.09}, "with boundaries that limit free paths to 100 nm, at 300 K": {"pure": 8.48, "with_defects": 5.19}, "with boundaries that limit free paths to 1000 nm, at 300 K": {"pure": 14.0, "with_defects": 7.95}}, "below_which_half_of_the_heat_is_carried_by_relaxation_times_at_300_K": {"frequency_THz": {"pure": 1.5}, "free_path_nm": {"pure": 100}}, "mean_scattering_rates_of_phonons_at_300_K_per_ns": {"0.5 THz": {"by_the_defects": 0.2, "in_the_pure_crystal": 4.5}, "1 THz": {"by_the_defects": 4.3, "in_the_pure_crystal": 9.8}, "1.5 THz": {"by_the_defects": 29, "in_the_pure_crystal": 32}, "2 THz": {"by_the_defects": 53, "in_the_pure_crystal": 69}}}, "lowest_resonance": {"frequency_THz": 2.9}, "the_neighbours_of_the_empty_site": [{"to": "4 Se", "distance_Å": 2.35}], "Zn's_neighbours_in_the_pure_crystal": [{"to": "4 Se", "distance_Å": 2.47, "stretching_constant_eV_per_Å2": 3.8}]}, "PBEsol": {"mean_conductivity_at_300_K_without_free_carriers_W_per_m_K": {"pure": 18.7, "1e17 per cm³": 18.7, "1e18 per cm³": 18.5, "1e19 per cm³": 17.1, "1e20 per cm³": 11.7, "1e21 per cm³": 5.25}, "defects_per_cm3_that_lower_it_by": {"a tenth": 1.2e+19, "half": 2.1e+20}, "with_1e20_defects_per_cm3": {"fall_at_300_K_percent": 37, "added_thermal_resistivity_at_300_K_m_K_per_kW": 32, "other_conductivities_W_per_m_K": {"at 200 K": {"pure": 30.5, "with_defects": 16.4}, "at 400 K": {"pure": 13.2, "with_defects": 9.09}, "at 600 K": {"pure": 7.96, "with_defects": 6.16}, "with boundaries that limit free paths to 20 nm, at 300 K": {"pure": 3.87, "with_defects": 2.92}, "with boundaries that limit free paths to 100 nm, at 300 K": {"pure": 7.84, "with_defects": 5.01}, "with boundaries that limit free paths to 1000 nm, at 300 K": {"pure": 13.8, "with_defects": 8.08}}, "below_which_half_of_the_heat_is_carried_by_relaxation_times_at_300_K": {"frequency_THz": {"pure": 1.2}, "free_path_nm": {"pure": 190}}, "mean_scattering_rates_of_phonons_at_300_K_per_ns": {"0.5 THz": {"by_the_defects": 0.21, "in_the_pure_crystal": 3.9}, "1 THz": {"by_the_defects": 4.5, "in_the_pure_crystal": 8.0}, "1.5 THz": {"by_the_defects": 28, "in_the_pure_crystal": 42}, "2 THz": {"by_the_defects": 52, "in_the_pure_crystal": 100}}}, "lowest_resonance": {"frequency_THz": 2.9}, "the_neighbours_of_the_empty_site": [{"to": "4 Se", "distance_Å": 2.26}], "Zn's_neighbours_in_the_pure_crystal": [{"to": "4 Se", "distance_Å": 2.44, "stretching_constant_eV_per_Å2": 4.1}]}}, "agreement": "At 300 K, 1e20 of these defects per cm³ lower the mean conductivity by 37% in r²SCAN, 39% in HSE06 and 37% in PBEsol. So the methods agree closely on the added resistivity, whose largest value is 1.17 times the smallest. The lowest resonance is at 3.0 THz in r²SCAN, 2.9 THz in HSE06 and 2.9 THz in PBEsol.", "structure": {"host": {"cell_in_Å": {"r²SCAN": {"a": 5.667}, "HSE06": {"a": 5.701}, "PBEsol": {"a": 5.64}}, "sites_in_r²SCAN": [["Zn", "4a", 0.0, 0.0, 0.0], ["Se", "4c", 0.25, 0.25, 0.25]], "starting_structure": "a measured one from the Crystallography Open Database"}, "nearby_atoms_in_r²SCAN_in_Å_from_the_empty_site_with_x_along_a_and_y_in_the_plane_of_a_and_b": [["Se", -1.33, -1.33, 1.33], ["Se", 1.33, 1.33, 1.33], ["Se", -1.34, 1.33, -1.33], ["Se", 1.33, -1.34, -1.33], ["Zn", 2.77, 2.76, 0.08], ["Zn", -2.76, -2.76, 0.08], ["Zn", -2.77, 0.08, -2.77], ["Zn", -0.08, 2.76, -2.76], ["Zn", 2.77, 0.08, 2.77], ["Zn", -0.08, -2.76, 2.76], ["Zn", 2.77, -2.77, -0.08], ["Zn", 0.08, -2.77, -2.77], ["Zn", 2.77, -0.08, -2.76], ["Zn", -2.77, 2.77, -0.08], ["Zn", -2.76, -0.08, 2.76], ["Zn", 0.08, 2.77, 2.77]]}, "notes": {"on all the methods": ["These values are for this defect alone, spread at random, with no clusters or precipitates. The higher concentrations may be far more than the crystal can dissolve.", "A charged defect comes with free carriers or with other defects that balance its charge, and their own scattering is left out, as is any heat that carriers conduct. For a shallow dopant, the free carriers can scatter more than the dopant does.", "The charge's pull on the ions is included only within the supercell. In 16 tests in r²SCAN, carrying it on to 11 Å by Coulomb's law typically raised the added resistivity by about 10% (from −4 to +21%), so it's probably a little low here, unless other charges screen that pull. The rates at the lowest frequencies typically rose by half, and at most nearly threefold, while some others fell. In 56 more tests it moved the lowest resonance by over 10% in about a tenth, and at most by a factor of two.", "Spin–orbit coupling is left out.", "In r²SCAN, the added resistivity at 1e20 per cm³ changes by 2% without the finest mesh of wavevectors, by relaxation times, and by 14% if the second neighbours' own force constants come from the strain alone.", "The pure crystal's own force constants and scattering rates were calculated once beforehand, in 722 core-hours, which the runs below leave out.", "VASP prints its BRMIX warning once in a charged cell's first, rough run, since that starts from neutral atoms' density. That one is harmless."], "on PBEsol": ["Left free, it lost some of the symmetry of r²SCAN's structure in the small supercell, but gained under 1 meV by that. The single k-point lacks that symmetry too and is the likely cause, so it was relaxed again with the symmetry held, and that is the structure used."]}, "run_times": ["r²SCAN relaxation in VASP, 6 runs (63 to 215 atoms): 275 to 3,837 s each on 32 vCPUs (AMD EPYC).", "r²SCAN relaxation in VASP (63 atoms): 190 s on 16 vCPUs (AMD EPYC).", "r²SCAN force constants in VASP (63 atoms): 1,022 s on 16 vCPUs (AMD EPYC).", "the change in the force constants, and the supercell's stability, 8 runs: 1 to 2 s each on 4 vCPUs (AMD EPYC, Intel Xeon).", "r²SCAN force constants in VASP (215 atoms): 6,591 s on 32 vCPUs (Intel Xeon).", "the T-matrix, and the Boltzmann equation in phono3py, 3 runs: 265 to 341 s each on 16 vCPUs (Intel Xeon).", "the scattering's phase shifts, for any resonances, 3 runs: 106 to 129 s each on 16 vCPUs (Intel Xeon).", "HSE06 relaxation in VASP (63 atoms): 950 s on 32 vCPUs (AMD EPYC).", "HSE06 force constants in VASP (63 atoms): 1,645 s on 32 vCPUs (Intel Xeon).", "PBEsol relaxation in VASP, 2 runs (63 atoms): 213 to 327 s each on 16 vCPUs (AMD EPYC, Intel Xeon).", "PBEsol force constants in VASP (63 atoms): 384 s on 16 vCPUs (Intel Xeon)."]}